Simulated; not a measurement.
{"formula": "Y5Te3", "space_group": "P6_3/mcm", "property": "relaxed structure and formation energy", "method": {"name": "r²SCAN+rVV10", "program": "dft"}, "notes": ["A learned potential took the relaxation's first steps, and DFT finished it. No distortion of lower symmetry was looked for, except any that an order of spins or orbitals brings, so the crystal may be unstable against one.", "The values with spin–orbit coupling rest on a further run, with no atom moved. All the others leave it out.", "The hull is built from a list of measured and predicted phases of these elements, in the same method. Most of those were relaxed by a learned potential and then loosely by DFT, which in a few left the potential's cell as it was.", "In our tests the cohesive energies of 22 transition metals missed by 0.4 eV per atom on average, and a compound carries its elements' errors in proportion.", "The states at the Fermi level are averaged over about 0.1 eV.", "A label such as Y1 counts that element's sites, in the structure's order.", "The formation energy is relative to hcp Y (ferromagnetic in r²SCAN+rVV10, unlike the real metal; the moments lower that metal by about 40 meV per Y atom) and trigonal Te.", "Our list of phases has no other structure of this formula, so none was compared."], "structure": {"cell": {"a": 9.003, "c": 6.13}, "sites": [["Y", "4d", "1/3", "2/3", 0], ["Y", "6g", 0.2568, 0, 0.25], ["Te", "6g", 0.6165, 0, 0.25]], "relaxed_in": "r²SCAN+rVV10", "before_relaxation": {"source": "a calculated one from the Alexandria database", "space_group": "P6_3/mcm", "cell": {"a": 9.052, "c": 6.161}, "sites": [["Y", "4d", "1/3", "2/3", 0], ["Y", "6g", 0.2556, 0, 0.25], ["Te", "6g", 0.6156, 0, 0.25]]}}, "values": {"formation_energy_eV_per_atom": -1.108, "energy_above_hull_meV_per_atom": 95, "cohesive_energy_eV_per_atom": 4.76, "band_gap_eV": 0.0, "states_at_fermi_level_per_eV_per_atom": 0.51, "unenhanced_sommerfeld_coefficient_mJ_per_K2_per_mol_of_atoms": 1.21, "density_g_per_cm3": 6.38, "volume_Å3_per_atom": 26.9, "magnetic_order": "none", "formation_energy_with_spin_orbit_eV_per_atom": -1.1, "band_gap_with_spin_orbit_eV": 0.0, "states_at_fermi_level_with_spin_orbit_per_eV_per_atom": 0.52, "dimensions_of_bonding": 3, "is_polar": false, "nearest_neighbours_Å": {"Y–Te": 3.05, "Y–Y": 3.06}, "neighbours": {"Y1": "8 Y (2 at 3.06 and 6 at 3.73 Å) and 6 Te at 3.19 Å [YTe₆ octahedron, angles 71 to 99°]", "Y2": "5 Te (2 at 3.05, 1 at 3.24 and 2 at 3.27 Å) and 8 Y (4 at 3.73 and 4 at 3.84 Å)", "Te": "9 Y at 3.05 to 3.27 Å"}, "lowest_mixture_of_other_formulas": [{"formula": "Y3Te2", "space_group": "Pnma", "share_of_atoms": 0.804, "formation_energy_eV_per_atom": -1.281, "structure_is_from": "Alexandria"}, {"formula": "Y8Te3", "space_group": "C2/m", "share_of_atoms": 0.196, "formation_energy_eV_per_atom": -0.882, "structure_is_from": "the Materials Project"}], "energy_above_that_mixture_meV_per_atom": 95}, "notes_on_the_results": {"notes": ["Through its 6 Te, Y1 shares faces with 8 Y, edges with 3 Y, and corners with 18 Y (Y–Te–Y 124 to 142°). Through its 5 Te, Y2 shares faces with 4 Y, edges with 6 Y, and corners with 16 Y (Y–Te–Y 82 to 141°).", "No lower state came from starting with parallel or opposed spins. The first, coarse run had moments, which died in the relaxation."], "on_the_method": {"known_error": "On compounds with a large volume per atom in our tests, it missed measured formation enthalpies by 0.06 eV per atom and volumes by 1.7% on average. Its competing phases and elements may have used any of our builds. Put on one zero, their energies agreed within 0.13 meV per atom in nine of ten, but about one magnetic run in fifty ended in another state."}}, "run_times": {"relaxation_and_ground_state": ["The learned potential PET-MAD, first guess at the structure, which DFT may not use (16 atoms): 12 s on 4 vCPUs (AMD EPYC).", "r²SCAN+rVV10 single point, 2 runs (16 atoms): 16 s (96 k-points, light settings) and 30 s (36 k-points, spin-polarised) on 4 vCPUs (Intel Xeon).", "r²SCAN+rVV10 single point, 9 runs: from 6 s (16 atoms, 96 k-points, spin-polarised, light settings) to 38 s (32 atoms, 48 k-points, spin-polarised, light settings) on 16 vCPUs, summing to 2.5 min.", "r²SCAN+rVV10 relaxation, 2 runs (16 atoms, 150 k-points, spin-polarised, 5 steps): 23 to 41 s each on 16 vCPUs (Intel Xeon).", "r²SCAN+rVV10 single point with band energies (16 atoms, 175 k-points, bands at 78 k-points): 17 s on 16 vCPUs (Intel Xeon).", "r²SCAN+rVV10 single point with density of states (16 atoms, 80 k-points, 640-point k-mesh for the density of states): 8 s on 16 vCPUs (AMD EPYC).", "r²SCAN+rVV10+SOC single point with density of states (16 atoms, 80 k-points, 640-point k-mesh for the density of states): 25 s on 16 vCPUs (AMD EPYC).", "Together these used 75 vCPU-minutes."]}}